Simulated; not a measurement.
{"formula": "Ca6Sn2NF", "space_group": "Fm-3m", "property": "band gap under pressure", "method": {"name": "r²SCAN, from cells of slightly less and more volume with the shape and atoms relaxed, at 0 K", "program": "dft", "known_error": "In our tests of r²SCAN on nine mostly stiff crystals without moments, the gap's dE/d ln V was on average 1.0 eV from the measured one and its dE/dP 7 meV per GPa, though a soft crystal's error per GPa can be many times that."}, "notes": ["The slopes leave out spin–orbit coupling, which can change them.", "The remaining notes are on the crystal's structure and ground state.", "With spin–orbit coupling a gap in r²SCAN is usually too narrow, so it needn't be nearer the real one than the gap without."], "caution": "The crystal's structure or ground state is in some doubt; see the notes after the results.", "structure": {"cell": {"a": 9.78}, "sites": [["Ca", "24e", 0.241, 0, 0], ["Sn", "8c", 0.25, 0.25, 0.25], ["N", "4a", 0, 0, 0], ["F", "4b", 0.5, 0.5, 0.5]], "relaxed_in": "r²SCAN", "starting_structure": "a calculated one from the Materials Project"}, "values": {"gap_slope_with_pressure_meV_per_GPa": -27.9, "gap_slope_with_log_volume_eV": 1.41, "least_direct_gap_slope_with_log_volume_eV": 1.41, "hydrostatic_bulk_modulus_GPa": 50.4}, "ground_state": {"method": "r²SCAN", "program": "dft", "energy_above_hull_meV_per_atom": 0, "band_gap_eV": 0.38, "band_gap_with_spin_orbit_eV": 0.27, "magnetic_order": "none"}, "notes_on_the_results": {"notes": ["With 1% less and more volume (steps of 0.01 in ln V), and the shape and atoms relaxed, the pressure changes by +0.52 and −0.49 GPa, which is a bulk modulus of 50.4 GPa.", "The r²SCAN gap changes by −14 meV when squeezed and by +14 meV when stretched, so dE/d ln V is 1.41 eV and dE/dP is −27.9 meV per GPa.", "The gap stays direct, so the least direct gap has nearly the same slope.", "The remaining notes are on the crystal's structure and ground state.", "In r²SCAN, a gap as narrow as this crystal's is often half the real one, or less."]}, "run_times": {"this_property": ["r²SCAN relaxation in a fixed cell, 3 runs (10 atoms, 6×6×6 k-mesh): from 9 s (1 step) to 15 s (3 steps) on 4 vCPUs (AMD EPYC), summing to 38 s.", "r²SCAN single point with band energies, 3 runs (10 atoms, 5×5×5 k-mesh, bands at 22 k-points): 8 to 10 s each on 4 vCPUs (AMD EPYC), summing to 27 s.", "Together these used 4.3 vCPU-minutes."]}}